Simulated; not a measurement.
{"material": "amorphous Sn₇₂Si₁₉In₉ oxide", "family": "amorphous oxide semiconductors", "design": {"base": "Sn", "second": "In", "second_percent": 9, "third": "Si", "third_percent": 19, "fourth": null, "fourth_percent": 0}, "nominal_atomic_percent": {"In": 3.05, "O": 66.16, "Si": 6.43, "Sn": 24.37}, "method": "One cell of this glass, which learned potentials quenched from the melt and DFT then relaxed. One cell's values scatter about the glass's. Springs kept the hot anions from pairing. So fast a quench leaves more disorder than a real glass has, and the composition may really crystallise or unmix. VASP then calculated the cells in r²SCAN+rVV10 at one k-point, without spin. A cell counts as relaxed if no force is over 0.15 eV/Å. A learned potential proposes how the ions follow a strain or a field, and directions in which it slides are pinned. That can leave one cell's modulus a fifth too high. The moduli are Voigt's averages, an upper bound. Neighbours are counted within 1.32 times the cation's usual distance to its three nearest anions, and their means are over the cations. The mean bond length averages each kind of bond's median. The formation energy is from the elements' crystals and molecules, whose runs had their own cutoff and k-meshes, with no correction. The electrons' responses are plain r²SCAN's. ε∞ is from our DFT code, by perturbation theory on a 3×3×3 mesh, with the cells as VASP had relaxed them. The ions' part of κ is VASP's, with Born charges from a finite field at one k-point. The spectrum is VASP's, of independent electrons on a 3×3×3 mesh, with the empty bands raised by HSE06's shift. Tauc's line is fitted where α is 30,000 to 200,000 per cm, and no gap is given where it ends well below the cells' lowest transitions. The index is at 633 nm, from our DFT code's ε∞, with that spectrum's dispersion.", "check_against_measurements": {"summary": "Against measurements on dense films and bulk glasses of oxides and oxynitrides, this method's mean error, and its root-mean-square error in a change, were: density 1% low and 5% (45 cases); Young's modulus 18% low and 21% (29 cases); index 1% high and 3% (34 cases); dielectric constant κ 3% low and 37% (76 cases); Tauc gap 13% low and 23% (31 cases, and 1 with no value). Over amorphous materials of all sorts, they were 1% high and 2% for 50 bond lengths, and 1% high and 13% for 53 coordination numbers. No formation energy or thermal conductivity was compared. Those cases had ε∞ from VASP's finite field at one k-point, so the index and κ with our DFT code's ε∞ haven't been compared with measurements.", "properties": {"density": {"bar": "met", "least_change_taken_as_resolved": "12%"}, "Young's modulus": {"bar": "missed, with an error in a change of 21% (23% among films), against a bar of 11% and 64% for predicting no change", "least_change_taken_as_resolved": "26%"}, "refractive index": {"bar": "missed, with an error in a change of 4.1% among films, against a bar of 3.5% and 19% for predicting no change", "least_change_taken_as_resolved": "7%"}, "dielectric constant κ": {"bar": "missed, with an error in a change of 37% (45% among films), against a bar of 15% and 90% for predicting no change", "least_change_taken_as_resolved": "57%"}, "mean bond length": {"bar": "missed, with an error in a change of 2.7% among films, against a bar of 2% and 22% for predicting no change", "least_change_taken_as_resolved": "4%"}, "mean coordination number": {"bar": "missed, with an error in a change of 13% (15% among films), against a bar of 10% and 69% for predicting no change", "least_change_taken_as_resolved": "17%"}}}, "atoms_in_the_cell": {"In": 4, "O": 66, "Si": 6, "Sn": 24}, "density_g_per_cm3": 6.045, "youngs_modulus_gpa": 133.482, "mean_coordination": 5.5, "mean_bond_length_angstrom": 2.026, "formation_energy_ev_per_atom": -1.941, "static_dielectric_constant": 13.401, "refractive_index": 2.051, "tauc_gap_ev": 2.498, "bulk_modulus_gpa": 105.392, "shear_modulus_gpa": 51.781, "electronic_dielectric_constant": 4.025, "hse06_gap_between_levels_at_gamma_ev": 2.311, "failures": [], "structure_from_the_learned_potential": {"cubic_cell_side_angstrom": 10.774, "positions_angstrom": {"In": [[6.427, 5.965, 0.321], [8.393, 5.311, 3.017], [5.489, 4.637, 8.263], [9.201, 0.815, 8.386]], "O": [[8.093, 8.165, 6.916], [9.685, 6.604, 9.308], [2.843, 2.095, 6.87], [7.336, 4.541, 4.709], [4.493, 4.687, 0.495], [9.412, 5.562, 5.998], [3.397, 4.853, 8.754], [5.364, 2.616, 8.534], [8.857, 2.907, 8.208], [4.053, 1.509, 0.425], [1.88, 5.981, 1.291], [0.283, 10.76, 7.465], [5.844, 10.532, 6.139], [8.855, 0.05, 6.364], [7.871, 7.2, 4.042], [6.785, 2.255, 0.181], [1.532, 6.884, 9.356], [9.115, 9.458, 8.812], [4.045, 4.441, 3.709], [3.04, 10.407, 6.237], [8.159, 3.432, 1.716], [7.615, 9.814, 3.9], [7.226, 1.963, 3.68], [9.467, 2.719, 5.041], [1.814, 4.875, 5.982], [1.121, 2.045, 4.804], [10.747, 2.88, 2.513], [4.87, 6.985, 10.164], [0.438, 4.749, 8.24], [6.808, 2.314, 6.155], [6.399, 8.807, 1.91], [1.812, 10.129, 3.795], [2.191, 6.776, 4.259], [6.49, 5.874, 2.308], [7.323, 0.522, 1.683], [9.054, 9.195, 1.811], [7.208, 5.17, 7.259], [1.568, 0.511, 0.774], [10.434, 8.423, 4.985], [10.498, 5.369, 3.572], [1.979, 3.479, 0.939], [4.419, 8.836, 4.26], [5.54, 6.686, 5.214], [5.603, 8.23, 7.793], [3.325, 7.27, 6.659], [10.387, 3.945, 0.008], [7.484, 7.802, 10.36], [3.059, 1.645, 2.718], [7.147, 4.68, 9.761], [4.709, 4.237, 6.242], [1.482, 2.133, 9.031], [5.746, 9.877, 10.282], [9.934, 0.616, 3.565], [0.86, 8.227, 2.349], [9.574, 1.505, 10.382], [4.186, 0.381, 8.466], [0.22, 8.877, 10.575], [7.065, 0.4, 8.617], [2.784, 8.145, 0.232], [5.591, 2.869, 2.379], [9.422, 6.125, 1.297], [4.233, 7.371, 2.159], [0.292, 7.297, 7.144], [4.548, 1.727, 4.934], [3.69, 9.995, 1.789], [2.219, 9.403, 8.831]], "Si": [[1.617, 8.477, 9.951], [3.056, 0.658, 1.395], [10.519, 2.119, 3.957], [0.221, 6.313, 8.481], [7.613, 9.853, 2.289], [7.065, 2.165, 1.945]], "Sn": [[8.452, 3.736, 6.406], [7.455, 0.573, 5.12], [0.636, 2.157, 0.151], [9.912, 9.099, 6.875], [4.706, 8.657, 0.586], [3.6, 5.74, 5.4], [7.539, 6.574, 5.906], [7.101, 9.086, 8.711], [3.112, 5.952, 10.514], [8.485, 3.314, 10.317], [2.7, 0.944, 4.668], [2.043, 3.741, 7.708], [0.407, 6.332, 5.227], [10.596, 9.565, 3.292], [2.711, 8.387, 3.082], [0.354, 4.834, 1.71], [4.453, 8.867, 6.315], [3.762, 3.487, 1.873], [4.986, 1.464, 6.929], [5.9, 7.498, 3.402], [5.566, 1.082, 9.881], [2.167, 0.41, 8.008], [9.407, 7.786, 0.143], [5.702, 3.37, 4.462]]}}, "structure_relaxed_by_dft": {"cubic_cell_side_angstrom": 10.758, "positions_angstrom": {"In": [[6.423, 5.949, 0.338], [8.388, 5.301, 3.016], [5.473, 4.644, 8.259], [9.197, 0.818, 8.381]], "O": [[8.075, 8.168, 6.897], [9.656, 6.594, 9.293], [2.838, 2.094, 6.867], [7.326, 4.534, 4.7], [4.502, 4.678, 0.495], [9.4, 5.559, 5.991], [3.374, 4.828, 8.752], [5.363, 2.626, 8.524], [8.854, 2.906, 8.193], [4.046, 1.519, 0.423], [1.903, 5.976, 1.318], [0.291, 10.73, 7.462], [5.83, 10.513, 6.135], [8.858, 0.059, 6.343], [7.868, 7.196, 4.038], [6.779, 2.262, 0.181], [1.521, 6.864, 9.357], [9.097, 9.446, 8.812], [4.03, 4.435, 3.7], [3.027, 10.387, 6.228], [8.156, 3.434, 1.715], [7.569, 9.79, 3.892], [7.223, 1.955, 3.678], [9.473, 2.741, 5.024], [1.807, 4.861, 5.971], [1.124, 2.026, 4.8], [0.0, 2.86, 2.487], [4.862, 6.965, 10.139], [0.419, 4.735, 8.212], [6.81, 2.313, 6.15], [6.393, 8.781, 1.892], [1.814, 10.102, 3.78], [2.191, 6.776, 4.259], [6.474, 5.854, 2.326], [7.299, 0.521, 1.672], [9.038, 9.188, 1.805], [7.189, 5.161, 7.248], [1.562, 0.503, 0.781], [10.415, 8.414, 4.975], [10.495, 5.349, 3.571], [1.992, 3.485, 0.915], [4.417, 8.819, 4.253], [5.531, 6.673, 5.211], [5.588, 8.211, 7.782], [3.311, 7.24, 6.664], [10.379, 3.962, 0.002], [7.457, 7.798, 10.337], [3.055, 1.641, 2.716], [7.149, 4.687, 9.744], [4.702, 4.221, 6.236], [1.455, 2.123, 9.028], [5.732, 9.871, 10.258], [9.911, 0.611, 3.553], [0.843, 8.192, 2.336], [9.554, 1.503, 10.384], [4.179, 0.388, 8.457], [0.215, 8.876, 10.547], [7.051, 0.415, 8.588], [2.781, 8.137, 0.24], [5.586, 2.86, 2.38], [9.416, 6.14, 1.3], [4.236, 7.348, 2.15], [0.291, 7.293, 7.139], [4.543, 1.724, 4.928], [3.698, 9.978, 1.783], [2.235, 9.387, 8.819]], "Si": [[1.617, 8.464, 9.936], [3.056, 0.653, 1.391], [10.508, 2.112, 3.943], [0.211, 6.3, 8.47], [7.595, 9.838, 2.28], [7.062, 2.162, 1.944]], "Sn": [[8.44, 3.732, 6.396], [7.436, 0.563, 5.117], [0.627, 2.158, 0.178], [9.898, 9.086, 6.87], [4.709, 8.637, 0.577], [3.594, 5.722, 5.392], [7.525, 6.567, 5.901], [7.079, 9.086, 8.696], [3.11, 5.934, 10.502], [8.48, 3.32, 10.298], [2.704, 0.93, 4.654], [2.024, 3.727, 7.698], [0.41, 6.327, 5.221], [10.583, 9.546, 3.28], [2.703, 8.359, 3.052], [0.356, 4.845, 1.703], [4.43, 8.846, 6.312], [3.764, 3.477, 1.866], [4.99, 1.472, 6.924], [5.898, 7.492, 3.402], [5.56, 1.093, 9.866], [2.167, 0.414, 8.005], [9.378, 7.79, 0.127], [5.693, 3.367, 4.457]]}}, "run_times": ["r²SCAN response to a field in our DFT code, 4 runs (100 to 101 atoms): 27 to 34 s each on one H100."]}